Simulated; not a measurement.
{"formula": "SiP", "space_group": "Cmc2_1", "property": "relaxed structure and ground state", "method": {"name": "optB88-vdW", "program": "VASP 6.6.1", "in_general": "The crystal is relaxed with density functional theory in VASP, a plane-wave PAW code, using optB88-vdW, a nonlocal van der Waals functional, with spin. DFT starts from a learned potential's guess (PET-MAD or PET-OMat) where that lies near the starting structure, and from the starting structure too where the guess goes far. A few collinear magnetic orders are tried wherever a moment survives, and the relaxation keeps the starting symmetry unless such an order lowers it. All this is at 0 K, for perfectly ordered crystals, without zero-point energy, spin–orbit coupling or a Hubbard U. VASP gives the energies, forces and stresses, and our own optimiser moves the atoms and the cell, with the stress corrected for the finite cutoff."}, "values": {"volume_Å3_per_atom": 21.0, "density_g_per_cm3": 2.33, "formation_energy_eV_per_atom": -0.151, "band_gap_eV": 1.25, "least_direct_gap_eV": 1.4, "magnetic_order": "none"}, "structure": {"cell": {"a": 3.544, "b": 20.698, "c": 13.741}, "sites": [["Si", "4a", 0, 0.0606, 0], ["Si", "4a", 0, 0.171, 0.0423], ["Si", "4a", 0, 0.2017, 0.6143], ["Si", "4a", 0, 0.2046, 0.4432], ["Si", "4a", 0, 0.4331, 0.9282], ["Si", "4a", 0, 0.4361, 0.0994], ["P", "4a", 0, -0.0002, 0.6425], ["P", "4a", 0, 0.1135, 0.35], ["P", "4a", 0, 0.2314, 0.9002], ["P", "4a", 0, 0.3101, 0.6448], ["P", "4a", 0, 0.3448, 0.1925], ["P", "4a", 0, 0.4585, 0.3975]], "relaxed_in": "optB88-vdW", "starting_structure": "a measured one from the Crystallography Open Database", "before_relaxation": {"space_group": "Cmc2_1", "cell": {"a": 3.526, "b": 20.563, "c": 13.666}, "sites": [["Si", "4a", 0, 0.06, 0], ["Si", "4a", 0, 0.1707, 0.0422], ["Si", "4a", 0, 0.2019, 0.6147], ["Si", "4a", 0, 0.2048, 0.443], ["Si", "4a", 0, 0.4326, 0.9279], ["Si", "4a", 0, 0.4358, 0.0994], ["P", "4a", 0, 0.0003, 0.6423], ["P", "4a", 0, 0.1138, 0.3497], ["P", "4a", 0, 0.231, 0.9001], ["P", "4a", 0, 0.3104, 0.6447], ["P", "4a", 0, 0.3445, 0.1928], ["P", "4a", 0, 0.4588, 0.3975]]}}, "measured": ["Measured at an unlisted temperature: a = 3.526 Å, b = 20.563 Å and c = 13.666 Å (Li et al., CrystEngComm, 2017; COD 7229436). The relaxed volume is 1.7% larger. In the measured cell, the relaxed fractional coordinates put every atom within 0.02 Å of its measured place."], "notes_on_the_results": {"notes": ["Relaxed SiP: space group Cmc2_1, 24 atoms in the primitive cell, 21.00 Å³ per atom, 2.33 g/cm³", "Neighbours: Si1, Si2, Si3, Si4, Si5 and Si6 have 3 P at 2.28 to 2.32 Å and 1 Si at 2.35 to 2.36 Å [SiP₃, with angles of 101 to 115°]. P1, P2, P3, P4, P5 and P6 have 3 Si at 2.28 to 2.32 Å.", "The strongest bonds, judged by their lengths, form layers, and the shortest contact between those is P–P at 3.67 Å.", "Formation energy: −0.151 eV per atom, from Si (space group Fd-3m) and black P (space group Cmce; measured enthalpies usually start from red P or else from white P, which lies higher).", "Magnetism: no moments survive from a start with parallel spins.", "Band gap (optB88-vdW): 1.25 eV, indirect, from a point near k = (0.07, 0.11, 0) to a point near k = (0.36, 0.96, 0). The least direct gap is 1.40 eV, at Γ. Here k is in the reciprocal axes of the conventional cell."]}, "run_times": {"this_calculation": ["VASP, optB88-vdW single point (24 atoms, 10 k-points, spin-polarised, light settings): 46 s on 32 vCPUs (Intel Xeon).", "The learned potential PET-OMat, finite-difference Hessian to precondition DFT's relaxation, 2 runs (24 atoms): 11 s each on 4 vCPUs (Intel Xeon).", "VASP, optB88-vdW relaxation, 2 runs (24 atoms): 3.9 min (10 k-points, 7 steps) and 4.8 min (81 k-points, 3 steps) on 32 vCPUs (AMD EPYC).", "VASP, optB88-vdW single point with band energies (24 atoms, 20 k-points, bands at 103 k-points): 3.6 min on 32 vCPUs (AMD EPYC).", "Together these used 7.0 vCPU-hours."]}}